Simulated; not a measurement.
{"title": "HF splitting its H–F bond over SnF₂ and O, with H₂O as the proton's relay, on fluorinated rutile SnO₂(110), with 4.7 terminal F and 4.7 bridging F per nm², at site 2", "sort": "a cation's further halogenation", "process": "chemical etching, by neutral molecules or atoms in a vacuum, with no ions, light or solvent", "equation": "*SnF₂ + *O + HF(g) + H₂O(g) → *SnF₂–F + *O–H + H₂O(g)", "notation": "A star marks an atom that is bound to the rest of the solid, a dot a dangling bond, and (g) one molecule or atom in the gas. A cation is written with every halogen that touches it, shared ones included, and without its other anions, so that isn't its valence.", "surface": "fluorinated rutile SnO₂(110), with 4.7 terminal F and 4.7 bridging F per nm².", "molecules": ["HF, hydrogen fluoride", "H₂O, water"], "series": [{"series": "A molecule parts over two of the surface's atoms (the etchant: HF; the surface: fluorinated rutile SnO₂(110), with 4.7 terminal F and 4.7 bridging F per nm²; the site: 2; the cation's halogens: F₂; the atoms to which its halves are drawn: Sn and O)", "what_changes": "the proton's relay", "here": "H₂O"}, {"series": "A molecule parts over two of the surface's atoms (the etchant: HF; the proton's relay: H₂O; the cation's halogens: F₂; the atoms to which its halves are drawn: a cation and O)", "what_changes": "the surface and its site", "here": "fluorinated rutile SnO₂(110), with 4.7 terminal F and 4.7 bridging F per nm²; site 2, Sn and O"}], "method": {"slab": "The slab was cut from the bulk crystal, with 4 trilayers, of which the lowest 2 are held. Some of the top layer's O were each exchanged for two F, at places that were sought with the learned potential PET-MAD and ranked in r²SCAN+rVV10. Its back has the same ending, which is held too. For this record DFT relaxed all but the 78 held atoms of the slab's 156 (Sn₄₈O₈₄F₂₄), in a periodic cell of 11.71 by 11.71 Å at 70° (1.29 nm²) that is 30 Å high. The cell's sides and the held atoms' places were set beforehand, with our DFT code, another plane-wave PAW code.", "dft": "Plane-wave PAW DFT in VASP 6.6.1, with a cutoff of 500 eV, the Γ point alone, Gaussian smearing of 0.01 eV and a dipole correction. Each gas is one molecule in a box, at the same cutoff. The PAW datasets are VASP's F_GW_new, H_GW, O_GW_new and Sn_d, whose projectors are applied in real space on slabs. Structures were converged on r²SCAN+rVV10's own forces, to 0.03 eV/Å unless a doubt says otherwise, by our optimiser, in which a learned potential only chooses the next point. Each energy is then a single point from a fresh start, with its total moment held at a whole number. Where a closed shell on a slab had orbitals that polarise easily, or a narrow gap, a start with opposed moments was tried too, and a triplet if that won, if the gap was narrow or, in r²SCAN+rVV10, if one atom had filled and empty levels close together. A molecule with a small gap was tried at other total moments. Other methods began from r²SCAN+rVV10's moments, and on a slab kept an open shell's total. The lowest state is given, and that search can miss a lower one. The values in HSE06-D3(BJ), rev-vdW-DF2 and RPBE are such single points on r²SCAN+rVV10's structures, and not those methods' own minima or saddles. RPBE has no dispersion term, so can put a state that dispersion binds, as it does a large adsorbed molecule, far too high. Short launches in RPBE start each run, seed its spins, and print the charges of r²SCAN+rVV10's orbitals, which they then hold still. Their energies and forces, of which VASP can warn, aren't used. HSE06's exact exchange is on VASP's coarser grid (PRECFOCK = Fast), which by an estimate puts about 1% of such cases off by 0.02 to 0.05 eV, or over 10% of a small value.", "search": "Paths were searched with the potential PET-MAD (PET-MAD-S 1.6, learned from r²SCAN without spin), with D3(BJ) added. From 4 choices of reacting atoms it relaxed 161 poses with the bonds half made, tried to climb from 13 of them to saddles, and drove the bonds from 16 other starts, and found 17 paths, repeats included. 2 of the lowest paths were then tried in DFT. The record gives one that runs downhill from the gas if there is one, and otherwise the lowest, preferring those without side reactions. A lower path, or another reaction altogether, may exist. Any barrier between the gas and the path's start wasn't searched for in DFT. Beside those counts, a second search from 26 new starts, with another learned potential, offered DFT no further path. The lowest product was also sought by a second search, from new starts.", "zero_point_terms": "They are harmonic, from the vibrations of 14 atoms at and around the reacting bonds, with all the others held. DFT's are from central differences of 0.03 Å, which soften the turning of an X–H, so that a free H₂'s or HF's reads up to about 200i cm⁻¹. "}, "known_errors": ["This sort of step hasn't been checked against measurements. Where 17 saddles from the same search were set against experiments, mostly for small molecules on silicon and metals, r²SCAN+rVV10's energy from the gas was off by 0.38 eV on average (70% of their mean size), and too low in 16. These checks, and any counts of repeated searches, are from calculations in our DFT code, another code. The quickest 26 of 28 steps that were searched afresh in both codes had the same sort of outcome, though in one a search found only a part of the path. Their r²SCAN+rVV10 barriers and other energies differed by a mean 0.018 eV (under 2%), and by at most 0.05 eV but for two reaction energies (0.13 and 0.28 eV), whose searches probably found different products. The other 2 weren't compared.", "In a random 44 steps with a whole barrier, a harder search from another seed moved that by a mean 0.04 eV (3%), and lowered no highest saddle by over 0.05 eV, but in two it found only a barrier 0.3 or 0.5 eV (5 or 48%) higher. Of eight with a partial or stray path, it lowered one by 1.05 eV (75% of those barriers' mean). Of 11 with no barrier, it gave a saddle in one. ", "Energies are electronic ones, extrapolated to no smearing, with no zero-point, thermal or entropy terms and no spin–orbit coupling. They hold for this slab and coverage, and the slab's size wasn't varied for this case."], "doubts": ["Binding on this face changes with the number of layers. On the bare slab, split water is bound about 0.1 eV (6%) more weakly than with five or six.", "Some of these results are doubtful; see the notes after them."], "reacting_bonds": {"mechanism_searched": "The molecule's F goes to Sn. Its H goes to O. The proton goes by way of H₂O, which takes it and gives up one of its own.", "site_and_mechanism": "over two bonded atoms", "bonds_to_form": ["Sn133–F157", "O159–H158", "O123–H160"], "bonds_to_break": ["F157–H158", "O159–H160"], "bonds_free_to_break_or_stay": ["Sn133–O123"]}, "outcome": "No saddle was found. The atoms were dragged into the product's bonding, and fell out of it when they were let go. So as far as it was followed, the step needs only the rise to the products apart. The rest of the way to the gas wasn't calculated.", "values": [{"quantity": "rise with no saddle", "definition": "The energy of the products apart less that of the path's start. r²SCAN+rVV10 found no saddle on the way. The other methods didn't test for one.", "eV": {"r²SCAN+rVV10": 2.47, "HSE06-D3(BJ)": 2.39, "rev-vdW-DF2": 2.38, "RPBE": 2.05}, "agreement": "The slab's 3 methods with dispersion span 0.09 eV, or 4% of r²SCAN+rVV10's value.", "zero_point_term_to_add_eV": {"r²SCAN+rVV10": -0.1}}, {"quantity": "reaction energy", "definition": "The energy of the products apart less that of the reactants apart. It's negative where the step releases energy. The surface after was relaxed from this path's end, and may not be in its lowest form.", "eV": {"r²SCAN+rVV10": 0.88, "HSE06-D3(BJ)": 1.04, "rev-vdW-DF2": 1.08, "RPBE": 1.72}, "agreement": "The slab's 3 methods with dispersion agree on the sign, and span 0.20 eV, or 23% of r²SCAN+rVV10's value. RPBE, without dispersion, has the same sign as r²SCAN+rVV10.", "zero_point_term_to_add_eV": {"r²SCAN+rVV10": 0.13}}], "notes": ["A separate search over sites and conformers found no product of this equation alone that lies more than 0.05 eV below this path's."], "states": {"about": "All of these are r²SCAN+rVV10's, unless a key names another method. An atom's number is its place in the cell, and a bonded neighbour is any atom within about 1.3 times the sum of the covalent radii, which at a saddle can be a mere contact. Energies count from the surface before the step, with any arriving gas far away. Stiff vibrations are the harmonic ones above 1300 cm⁻¹, of the atoms around the reacting bonds alone. A slab's gap and edges are those of the whole thin slab at its k-points, surface states and underside included, so they aren't the material's own. Where a molecule has no bound empty level, its LUMO is a state of its box. The dipole is the whole cell's, and is positive where its positive end is on top. Bader's charges are from VASP's smooth valence density, in basins that critic2 found, and in tests lay up to 0.23 e from those of our DFT code (about 6% of Si's, and 10% of H's). ", "in_order": [{"state": "the surface before the step", "is": "a minimum", "lengths_Å": {"Sn133–O123": 2.02}, "bonded_neighbours_Å": {"O123": "Sn133 2.02, Sn139 2.09, Sn140 2.09", "Sn133": "O123 2.02, O128 2.02, O117 2.03, O115 2.03, F150 2.08, F145 2.08"}, "bader_charges_e": {"O123": -1.27, "Sn133": 2.63}, "gap_eV": {"r²SCAN+rVV10": 2.16, "HSE06-D3(BJ)": 3.25}, "band_edges_from_the_vacuum_eV": {"r²SCAN+rVV10": {"highest_filled": -9.97, "lowest_empty": -7.81}, "HSE06-D3(BJ)": {"highest_filled": -10.97, "lowest_empty": -7.72}}, "dipole_e_Å": -0.04}, {"state": "the first arriving gas", "is": "a molecule of HF", "lengths_Å": {"F157–H158": 0.92}, "stiff_vibrations_per_cm": [4055], "bonded_neighbours_Å": {"F157": "H158 0.92", "H158": "F157 0.92"}, "bader_charges_e": {"F157": -0.77, "H158": 0.77}, "homo_lumo_gap_eV": {"r²SCAN+rVV10": 9.72, "HSE06-D3(BJ)": 10.73}}, {"state": "the second arriving gas", "is": "a molecule of H₂O", "lengths_Å": {"O159–H160": 0.96}, "stiff_vibrations_per_cm": [1629, 3778, 3882], "bonded_neighbours_Å": {"O159": "H160 0.96, H161 0.96", "H160": "O159 0.96"}, "bader_charges_e": {"O159": -1.25, "H160": 0.62}, "homo_lumo_gap_eV": {"r²SCAN+rVV10": 7.19, "HSE06-D3(BJ)": 7.95}}, {"state": "the path's start", "is": "a minimum", "energy_eV": -1.59, "lengths_Å": {"Sn133–F157": 2.03, "O159–H158": 1.04, "O123–H160": 2.97, "F157–H158": 1.41, "O159–H160": 1.0, "Sn133–O123": 2.05}, "stiff_vibrations_per_cm": [1320, 1677, 1722, 2449, 3083, 3204], "bonded_neighbours_Å": {"O123": "Sn133 2.05, Sn139 2.09, Sn140 2.09", "Sn133": "O128 2.02, O123 2.05, O117 2.16, O115 2.16, F157 2.03, F150 2.21, F145 2.21", "F157": "Sn133 2.03", "H158": "O159 1.04", "O159": "H160 1.00, H161 1.00, H158 1.04", "H160": "O159 1.00"}, "bader_charges_e": {"O123": -1.27, "Sn133": 2.65, "F157": -0.71, "H158": 0.72, "O159": -1.37, "H160": 0.73, "sum over the atoms from the gas": 0.13}, "gap_eV": {"r²SCAN+rVV10": 2.18, "HSE06-D3(BJ)": 3.27}, "dipole_e_Å": 0.4}, {"state": "the path's end", "is": "no minimum, but the point to which the atoms were dragged", "energy_eV": 0.59, "lengths_Å": {"Sn133–F157": 1.92, "O159–H158": 0.96, "O123–H160": 1.0, "F157–H158": 3.04, "O159–H160": 2.74, "Sn133–O123": 2.16}}, {"state": "the surface after the step", "is": "a minimum", "lengths_Å": {"Sn133–F157": 1.92, "O123–H160": 0.99, "Sn133–O123": 2.16}, "stiff_vibrations_per_cm": [3335], "bonded_neighbours_Å": {"O123": "H160 0.99, Sn133 2.16, Sn139 2.24, Sn140 2.24", "Sn133": "F157 1.92, F145 2.22, F150 2.22, O128 2.02, O117 2.13, O115 2.13, O123 2.16", "F157": "Sn133 1.92", "H160": "O123 0.99"}, "bader_charges_e": {"O123": -1.31, "Sn133": 2.63, "F157": -0.66, "H160": 0.71}, "gap_eV": {"r²SCAN+rVV10": 2.13, "HSE06-D3(BJ)": 3.27}, "band_edges_from_the_vacuum_eV": {"r²SCAN+rVV10": {"highest_filled": -10.05, "lowest_empty": -7.92}, "HSE06-D3(BJ)": {"highest_filled": -11.11, "lowest_empty": -7.84}}, "dipole_e_Å": -0.12}, {"state": "the leaving gas", "is": "a molecule of H₂O", "lengths_Å": {"O159–H158": 0.96}, "stiff_vibrations_per_cm": [1630, 3781, 3884], "bonded_neighbours_Å": {"H158": "O159 0.96", "O159": "H161 0.96, H158 0.96"}, "bader_charges_e": {"H158": 0.61, "O159": -1.22}, "homo_lumo_gap_eV": {"r²SCAN+rVV10": 7.2, "HSE06-D3(BJ)": 7.96}}]}, "structures": {"about": "Positions in Å of the reacting groups and the atoms that hold them, with the vacuum along +z. The minima and saddles are r²SCAN+rVV10's. The slab is periodic in its plane, so two bonded atoms may be printed a cell apart.", "the path's start": "O115 10.56 7.39 16.77; O117 13.03 9.11 16.77; O123 10.64 9.90 18.20; O128 12.97 6.58 18.08; Sn133 11.82 8.22 18.32; Sn139 11.21 11.91 18.13; Sn140 8.56 10.06 18.13; F145 13.29 9.52 19.32; F150 10.09 7.28 19.32; F157 11.98 8.00 20.33; H158 11.28 8.99 21.05; O159 10.73 9.79 21.43; H160 11.09 10.63 21.04; H161 9.81 9.74 21.04", "the surface after the step": "O115 10.52 7.47 16.80; O117 12.97 9.18 16.80; O123 10.65 9.89 18.46; O128 13.00 6.53 17.80; Sn133 11.88 8.13 18.30; Sn139 11.20 12.04 18.13; Sn140 8.44 10.12 18.13; F145 13.17 9.60 19.35; F150 10.05 7.42 19.35; F157 12.28 7.55 20.09; H160 10.56 10.02 19.44"}, "notes_on_the_results": {"doubts": ["The path's start is a minimum at -1.59 eV in r²SCAN+rVV10, in which F157–H158 parted already. No saddle was located for that, and the path covers only the way on from there.", "One of the potential's lowest adsorbed complexes reacted as DFT relaxed it, by this step or another, so there may be a way with no barrier."]}, "run_times": ["search for the step's paths with the learned potential PET-MAD and D3(BJ) (161 atoms): 3,405 s on 16 vCPUs (AMD EPYC).", "starts for a second search with the learned potential PET-MAD and D3(BJ) (161 atoms): 361 s on 8 vCPUs (AMD EPYC).", "searches for saddles and their ends with a learned potential, and not DFT (161 atoms): 32 s on one shared H100.", "r²SCAN+rVV10 relaxation in VASP, with the learned potential PET-MAD choosing the steps, 6 runs (156 to 161 atoms): 1,188 to 3,059 s each on 32 vCPUs (AMD EPYC, Intel Xeon).", "r²SCAN+rVV10 single point in VASP, after a rough start in RPBE, 8 runs (156 to 161 atoms): 387 to 10,066 s each on 32 vCPUs (AMD EPYC, Intel Xeon).", "r²SCAN+rVV10 relaxation of a molecule in VASP, with the learned potential PET-MAD choosing the steps, 3 runs (2 to 3 atoms): 71 to 112 s each on 8 vCPUs (AMD EPYC).", "r²SCAN+rVV10 single point of a molecule in VASP, after a rough start in RPBE, 3 runs (2 to 3 atoms): 87 to 94 s each on 8 vCPUs (AMD EPYC).", "r²SCAN+rVV10 search for saddles and their ends in VASP, with the learned potential PET-MAD choosing the steps (161 atoms): 77,222 s on 32 vCPUs (AMD EPYC).", "search for the lowest product with the learned potential PET-MAD and D3(BJ), 2 runs (158 to 161 atoms): 460 to 621 s each on 16 vCPUs (AMD EPYC).", "first guesses at the step's saddles with the learned potential PET-MAD and D3(BJ) (158 atoms): 333 s on 16 vCPUs (Intel Xeon).", "relaxations with a learned potential, and not DFT (158 atoms): 34 s on one shared H100.", "checks of the proposed structures with the learned potential PET-MAD and D3(BJ) (158 atoms): 28 s on 8 vCPUs (Intel Xeon).", "rev-vdW-DF2 single point of a molecule in VASP, after a rough start in RPBE, 3 runs (2 to 3 atoms): 34 to 38 s each on 8 vCPUs (AMD EPYC, Intel Xeon).", "RPBE single point of a molecule in VASP, after a rough start in RPBE, 3 runs (2 to 3 atoms): 19 to 20 s each on 8 vCPUs (AMD EPYC, Intel Xeon).", "HSE06-D3(BJ) single point of a molecule in VASP, after a rough start in RPBE, 3 runs (2 to 3 atoms): 25 to 30 s each on 8 vCPUs (AMD EPYC, Intel Xeon).", "rev-vdW-DF2 single point in VASP, after a rough start in RPBE, 3 runs (156 to 161 atoms): 394 to 572 s each on 16 vCPUs (AMD EPYC, Intel Xeon).", "RPBE single point in VASP, after a rough start in RPBE, 3 runs (156 to 161 atoms): 434 to 499 s each on 16 vCPUs (AMD EPYC, Intel Xeon).", "HSE06-D3(BJ) single point in VASP, after a rough start in RPBE, 3 runs (156 to 161 atoms): 2,260 to 2,937 s each on 32 vCPUs (AMD EPYC, Intel Xeon).", "r²SCAN+rVV10 force constants by finite differences in VASP, 3 runs (156 to 161 atoms): 10,482 to 15,234 s each on 32 vCPUs (AMD EPYC, Intel Xeon).", "r²SCAN+rVV10 force constants by finite differences in VASP, 3 runs (2 to 3 atoms): 263 to 425 s each on 8 vCPUs (AMD EPYC, Intel Xeon)."]}